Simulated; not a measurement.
{"film": "amorphous In–Ga–Zn oxide (In:Ga:Zn = 1:3:2)", "defect": "one added H", "method": "Plane-wave PAW DFT in VASP 6.6.1, with the potentials In_d, Ga_d_GW, Zn, O and H, at 450 eV, in a periodic amorphous cell of about 72 metal atoms, made self-consistent at the one k-point (¼, ¼, ¼). Each run begins with a rough one in PBEsol, which in a charged cell gives a BRMIX warning, as it starts from neutral atoms. Every run is a single point at a structure that r²SCAN relaxed in our DFT code, in a cell that a learned potential had quenched. A defect's structure is a minimum from a search about one site. It needn't be the lowest there, nor its charge the stable one. The cell has one defect for about 100 O, and a uniform background cancels any charge. Its O are matched to the perfect film's by the least movement, which also names any vacant site, and a distance from the defect is from the nearest of that site and its H. r²SCAN and LAK are meta-GGAs, and HSE06 is a screened hybrid. A quadrupole coupling, as NMR sees it, is C_Q = eQV_zz/h, where V_zz is the largest principal value in size of the electric field gradient at the nucleus, with the atoms at rest and no spin. η is that tensor's asymmetry, from 0 to 1, and near 1 the sign of C_Q means little. Q is 2.85783 for ²H, −25.58 for ¹⁷O, 772 for ¹¹⁵In, 107 for ⁷¹Ga and 122 for ⁶⁷Zn, in mb (Pyykkö, Mol. Phys. 116, 1328, 2018), the last good to 8%. The cores are frozen, so their polarisation is left out. The atoms described are any H, any hydroxyl's O, the nearest metal to any H on metal and, where electrons are trapped, the nearby metal or pair of metals whose spheres gain most s electrons in r²SCAN. Beside an H, those must also match the metals that hold the electrons in our DFT code. If that leaves no O or no metal, the most changed one is added, which is that within 4 Å whose 1s level the defect moves most, up or down. In, Ga and Zn count as bonded to O within 2.65, 2.35 and 2.5 Å, and to H within 2.45, 2.2 and 2.25, and H to O within 1.3.", "film's_making": "The film is modelled by 8 cubic, periodic and stoichiometric cells of 168 atoms, with no surface and no hydrogen of their own. A learned potential cooled each from a melt, at 10 K/ps from 1,900 to 700 K, at no pressure. r²SCAN relaxed the cells to zero pressure, though a cube keeps a shear stress of about 1 GPa, and aged them: it put a vacancy (neutral, and +2) or a proton at each O, or a hydride beside each metal atom, relaxed, undid that and relaxed again, and kept any form that was over 0.04 eV lower with no O–O or metal–metal bond. A wider search can still find lower ones. A sputtered or ALD film isn't made so, and its structure may differ.", "known_errors": "Against PySCF's r²SCAN with all electrons in 11 small molecules, the gradients at In, Ga and Zn were on average 10 to 12% too small with the usual potentials, and 2 to 4% with semicore ones, which free the next s and p shells. With either they were about 4% too small at O, and 3% too large at H. In four cells of amorphous InGaZnO₄, semicore potentials raised In's by 10%, Ga's by 9% and Zn's by 4%. No value here is corrected for that. In five defects' cells with the usual potentials, a cutoff of 600 eV or four k-points moved an element's in r²SCAN by under 1% on average. No larger cell was tried, and no second code has repeated a film.", "lab_check": "Against seven measured couplings of Zn, Ga and O in crystalline oxides and hydroxides, r²SCAN's median miss was 20%, which misses our bar of 15%, LAK's 20% and HSE06's 18%. r²SCAN's were 20 to 26% too small at three Ga, 43% at the one Zn, and up to 17% too large at three O. With semicore potentials, which we tried afterwards, its median miss was 18%. We found none at In or H, or in a film.", "series": "Quadrupole couplings: added H atoms in amorphous In–Ga–Zn oxide (In:Ga:Zn = 1:3:2)", "cell": {"name": "cell 7, site 155", "atoms_with_no_defect": "In12 Ga36 Zn24 O96", "side_Å": 12.93, "film's_density_g/cm³": 5.48}, "charge": "+1", "hydrogen_is": "a hydroxyl", "atoms_within_4_Å_of_the_defect_or_described_below,_by_their_numbers_in_this_cell,_xyz_in_Å": "H 168: 0.00 0.00 0.00; O 94: -0.64 0.70 0.21; O 117: 1.47 -1.11 0.16; Zn 68: 0.09 -1.59 1.45; Zn 56: 2.32 0.56 -0.50; In 1: -0.74 1.74 -1.74; Zn 71: -0.37 1.72 1.95; O 162: 1.35 1.60 -1.88; O 84: -1.46 -0.05 -2.47; Ga 31: -2.66 0.19 1.11; O 155: -1.83 -1.29 1.83; O 131: 0.64 0.35 2.95; O 103: 2.53 1.60 1.24; O 127: -2.35 1.94 1.71; O 75: -1.14 3.32 -0.46; Ga 46: 2.31 -2.69 -0.25; O 147: -3.58 0.20 -0.45; O 152: -0.64 -3.58 1.32; Ga 24: -0.76 -1.32 -3.60; Ga 26: 2.43 0.91 2.99; O 119: 0.59 -2.25 3.24", "nuclei": [{"nucleus": "²H of atom 168", "is": "a hydroxyl's H", "neighbours_(and_how_many_O_each_metal_has)": "nearest O at 0.975 and 1.85 Å; its O has Zn at 2.03 Å (4 O), In at 2.22 Å (5 O), Ga at 2.27 Å (5 O)", "C_Q_MHz": {"r²SCAN": 0.256, "LAK": 0.256, "HSE06": 0.258}, "η": {"r²SCAN": 0.08, "LAK": 0.08, "HSE06": 0.08}}, {"nucleus": "¹⁷O of atom 94", "is": "a hydroxyl's O", "neighbours_(and_how_many_O_each_metal_has)": "Zn at 2.03 Å (4 O), In at 2.22 Å (5 O), Ga at 2.27 Å (5 O); H at 0.975 Å", "from_the_defect_Å": 0.98, "in_the_perfect_film": "Zn at 1.98 Å (4 O), Zn at 2.02 Å (5 O), Ga at 2.03 Å (5 O), In at 2.07 Å (4 O)", "moved_from_there_Å": 0.55, "in_the_perfect_film_in_r²SCAN": {"C_Q_MHz": -1.83, "η": 1.0}, "C_Q_MHz": {"r²SCAN": -5.84, "LAK": -6.08, "HSE06": -5.88}, "η": {"r²SCAN": 0.33, "LAK": 0.28, "HSE06": 0.35}}, {"nucleus": "⁶⁷Zn of atom 68", "is": "the most changed metal within 4 Å", "neighbours": "O at 1.95, 1.97, 1.98 and 2.13 Å; nearest metal Ga at 2.95 Å", "from_the_defect_Å": 2.15, "in_the_perfect_film": "O at 1.97, 2.02, 2.04, 2.18 and 2.21 Å; nearest metal Ga at 3.09 Å", "moved_from_there_Å": 0.24, "in_the_perfect_film_in_r²SCAN": {"C_Q_MHz": 24.5, "η": 0.36}, "C_Q_MHz": {"r²SCAN": 19.5, "LAK": 19.9, "HSE06": 20.2}, "η": {"r²SCAN": 0.94, "LAK": 0.94, "HSE06": 0.99}}], "other_atoms_within_4_Å": {"columns": "the atom (and its neighbours), its distance from the defect in Å, C_Q in MHz in the perfect film in r²SCAN, the same here in r²SCAN, LAK and HSE06, and η here in r²SCAN", "rows": ["O 117 (GaZn2) 1.85 5.26 5.68 5.19 5.90 0.13", "Zn 56 (4 O) 2.44 -15.4 13.5 13.8 13.8 0.60", "In 1 (5 O, was 4 O) 2.57 -209 -222 -221 -233 0.33", "Zn 71 (4 O) 2.63 43.2 35.5 36.2 35.6 0.07", "O 162 (InGaZn) 2.81 4.98 4.95 4.50 5.19 0.12", "O 84 (In3Ga, was In2Ga) 2.87 4.83 -3.27 -3.06 -3.39 0.83", "Ga 31 (5 O) 2.89 16.3 31.8 32.4 33.0 0.40", "O 155 (Ga2Zn, was Ga3Zn) 2.89 -2.42 -3.01 -2.87 -3.15 0.93", "O 131 (Ga2Zn, was InGa2Zn) 3.04 2.97 3.83 3.69 3.94 0.41", "O 103 (Ga2Zn) 3.24 4.99 5.00 4.61 5.21 0.89", "O 127 (Ga2Zn2) 3.50 -2.02 -2.10 -2.03 -2.22 0.62", "O 75 (InGa2) 3.55 4.84 4.84 4.54 5.02 0.19", "Ga 46 (4 O) 3.55 -19.6 -13.4 -13.6 -14.0 0.89", "O 147 (InGa2) 3.61 5.00 5.73 5.30 5.97 0.31", "O 152 (Ga3Zn) 3.87 -1.90 -2.24 -2.12 -2.36 0.41", "Ga 24 (4 O) 3.91 -24.9 -28.0 -28.0 -29.3 0.31", "Ga 26 (4 O) 3.96 -13.7 -15.5 -15.4 -16.2 0.34", "O 119 (InGa2Zn) 3.99 -2.10 -2.06 -2.01 2.14 0.94"]}, "run_times": ["r²SCAN ground state, with core levels and field gradients, in VASP, 2 runs (168 to 169 atoms): 722 to 778 s each on 16 vCPUs (AMD EPYC, Intel Xeon).", "LAK ground state, with core levels and field gradients, in VASP (169 atoms): 910 s on 16 vCPUs (AMD EPYC).", "HSE06 ground state, with core levels and field gradients, in VASP (169 atoms): 6,338 s on 16 vCPUs (AMD EPYC)."]}